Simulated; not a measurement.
{"material": "amorphous Zn₆₅Ga₃₅ oxide", "nominal_atomic_percent": {"Ga": 16.09, "O": 54.02, "Zn": 29.89}, "how_its_cells_were_made": "The learned potential PET-MAD-S 1.6 cooled 6 melts of about 100 atoms (starting temperature 2800 to 3100 K) at 62 to 200 K/ps, with its pressure corrected to DFT's, to 45% of their starting temperature, and then to 300 K in a few ps. VASP, in r²SCAN+rVV10 without spin, then relaxed each glass's atoms and volume at 0 K. Springs kept the hot anions from pairing. So fast a quench leaves more disorder than a real glass has, and the composition may really crystallise or unmix.", "cell": "Number 1 of 6. One cell's values scatter about the glass's.", "atoms_in_the_cell": {"Ga": 16, "O": 54, "Zn": 30}, "structure": {"method": "A learned potential's quench, last relaxed in r²SCAN+rVV10 by our DFT code.", "cubic_cell_side_angstrom": 10.595, "positions_angstrom": {"Ga": [[0.42, 2.75, 5.81], [0.24, 4.46, 3.24], [0.93, 9.55, 9.75], [3.3, 8.01, 0.79], [3.73, 1.05, 0.76], [8.98, 10.15, 0.81], [3.82, 3.27, 3.03], [4.33, 6.89, 5.96], [5.96, 9.26, 0.81], [8.66, 4.51, 5.69], [2.06, 4.87, 0.86], [10.43, 0.14, 4.68], [9.27, 2.15, 3.07], [5.97, 4.35, 6.89], [8.71, 2.63, 8.39], [7.2, 4.68, 9.69]], "O": [[8.95, 4.05, 3.86], [9.2, 8.35, 1.23], [2.23, 10.41, 8.82], [0.21, 0.12, 6.48], [4.23, 9.88, 0.39], [6.61, 9.4, 2.6], [5.53, 5.24, 10.15], [6.57, 8.18, 9.89], [3.42, 8.12, 7.02], [7.39, 2.11, 2.59], [8.69, 8.3, 4.42], [5.41, 10.22, 8.09], [8.23, 9.18, 7.18], [0.57, 6.34, 3.07], [8.69, 0.75, 4.56], [2.2, 4.15, 2.64], [7.92, 3.18, 10.46], [4.71, 3.19, 7.67], [1.91, 1.04, 0.9], [0.78, 7.8, 5.94], [7.39, 4.0, 8.01], [0.33, 8.09, 8.74], [7.27, 10.58, 0.22], [1.12, 5.55, 7.94], [8.66, 5.81, 9.71], [9.4, 3.05, 6.64], [4.2, 1.49, 2.51], [9.85, 0.63, 2.0], [0.39, 1.88, 4.19], [4.05, 2.88, 4.78], [10.29, 3.29, 1.83], [5.32, 6.01, 7.33], [3.51, 7.58, 9.59], [0.6, 4.44, 5.07], [5.23, 4.29, 2.48], [6.04, 0.36, 5.23], [2.57, 3.75, 10.13], [5.03, 1.96, 10.31], [4.98, 7.8, 1.6], [3.49, 7.77, 4.17], [3.25, 10.54, 5.71], [3.04, 6.29, 1.48], [0.48, 5.6, 0.35], [8.9, 6.13, 6.54], [0.88, 9.52, 3.78], [7.59, 1.21, 8.05], [6.82, 4.34, 5.31], [1.54, 8.76, 0.82], [10.08, 0.04, 10.0], [5.84, 7.92, 5.4], [1.8, 2.61, 7.04], [10.28, 2.94, 9.38], [3.17, 5.5, 5.48], [7.36, 6.21, 1.87]], "Zn": [[6.92, 3.97, 3.35], [0.25, 1.79, 0.31], [1.31, 3.75, 8.63], [9.62, 4.3, 0.27], [4.38, 3.73, 9.61], [9.89, 6.28, 8.26], [10.46, 7.73, 4.22], [4.31, 1.03, 4.52], [5.02, 9.62, 6.27], [5.22, 8.36, 3.54], [2.1, 7.23, 8.25], [7.02, 0.41, 3.55], [1.26, 5.94, 6.02], [7.27, 9.79, 8.78], [2.03, 0.61, 7.09], [5.61, 1.53, 8.32], [5.41, 5.9, 1.51], [6.75, 1.92, 0.76], [7.73, 7.65, 5.99], [7.79, 0.37, 6.26], [5.27, 6.91, 9.04], [3.27, 3.68, 6.26], [0.26, 7.26, 1.28], [2.29, 8.9, 5.28], [1.2, 10.41, 2.15], [10.19, 8.97, 7.12], [7.96, 7.17, 0.25], [2.66, 6.16, 3.45], [3.87, 9.42, 8.85], [7.9, 7.73, 2.87]]}}, "density": {"method": "The volume that VASP's r²SCAN+rVV10 gave after the learned potential's quench.", "known_error": "It was 4% from the measured density (root mean square) in 45 oxide glasses and dense films.", "g_per_cm3": 5.5}, "thermal_conductivity": {"method": "Calculated by the harmonic theory of Allen and Feldman, in r²SCAN+rVV10 without spin, by our plane-wave PAW DFT code. That relaxed the cell's atoms again at its volume, to 0.003 eV/Å, and found its force constants by perturbation theory, at 500 eV and Γ. They were interpolated to 4×4×4 wavevectors, with the long-ranged forces of the Born charges. A mode's diffusivity sums its couplings to the others by the heat flux, and we gave that sum's delta function a Gaussian's standard deviation of 0.98 meV, which is four spacings of the lower half of the modes. The modes have Bose–Einstein statistics, and the structure is frozen at every temperature. Anharmonicity, the long free paths of sound waves, any electrons' heat and a film's interfaces are left out.", "known_error": "It usually reads low, and it failed its check on films. For about 55 bulk oxide glasses at room temperature, it gave a median 0.8 of the measured value, and 0.65 to 1.1 for eight in ten. About a quarter of those were measured as diffusivities, which we multiplied by our own heat capacities. For 19 oxide and nitride films the median was 0.8 too, but that range was 0.5 to 1.6, and it predicted the changes between one laboratory's films no better than assuming none. In–Zn and In–Ga–Zn oxides read 0.45 to 0.75, and no oxide of Hf or Zr could be checked. Other temperatures are nearly unchecked, and the cold values can be much lower still, as Si₃N₄'s was at 100 K.", "at_300_k_w_per_m_k": 0.825, "along_x_y_and_z_at_300_k_w_per_m_k": [0.833, 0.808, 0.833], "by_temperature_w_per_m_k": {"100 K": 0.489, "150 K": 0.629, "200 K": 0.72, "250 K": 0.782, "300 K": 0.825, "400 K": 0.876, "500 K": 0.904, "600 K": 0.92}}, "dielectric_response": {"method": "Perturbation theory in r²SCAN+rVV10 by our DFT code, on a shifted 2×2×2 mesh, with the ions' part from the harmonic modes at Γ. One soft mode can dominate that part in a cell.", "known_error": "These weren't themselves checked against measurements. In 356 oxide cells both constants were a median 2% above those of a method in VASP, whose static constant erred by about 25% against measured oxides. That one was 1.6 to 1.8 times too high for five of nine films with much La or Zr, and only 0.4 to 0.6 of the four highest measured constants, those of Nb₂O₅, SrTa₂O₆, LaLuO₃ and a bismuth borate.", "electronic_dielectric_constant": 3.96, "static_dielectric_constant": 12.8, "mean_born_charges_e": {"Ga": 2.87, "O": -2.02, "Zn": 2.11}}, "notes_on_the_results": {"remarks": ["1 of the 6 melts showed Bragg peaks at first, and ended amorphous only when cooled again, faster."]}, "run_times": ["r²SCAN+rVV10 relaxation, perturbation theory with a field and Allen–Feldman sums in our DFT code (100 atoms): 525 s on 16 vCPUs (AMD EPYC)."]}